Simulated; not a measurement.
{"formula": "C7H7NS5", "space_group": "P2_1/c", "property": "electric field gradients and quadrupole couplings", "method": {"name": "r²SCAN+rVV10", "program": "dft", "known_error": "In our tests on 74 crystals, 83 quadrupole couplings of various elements lay typically 10% from the measured ones, and within 25% four times in five, though small ones can be far off."}, "notes": ["The gradients are for atoms at rest. Vzz is the tensor's principal value of largest size. A coupling is the size of eQVzz/h, for the isotope's tabulated quadrupole moment Q (Stone, IAEA, INDC(NDS)-0833, 2021). A site's number counts its element's sites in the structure's order.", "Our tests had no ²H, and no ¹⁴N in a molecule. Where water or a CH₃, NH₃ or NH₄ group turns, a measured coupling is an average, and can be far smaller.", "The remaining notes are on the crystal's structure and ground state.", "In a crystal of molecules, the gap in r²SCAN+rVV10 was typically 35 to 45% narrower than by G₀W₀ in our tests."], "caution": "Some of these results are doubtful; see the notes after them.", "structure": {"cell": {"a": 5.06, "b": 15.347, "c": 13.751, "beta": 93.74}, "sites": [["C", "4e", 0.0167, 0.166, 0.2449], ["C", "4e", 0.0534, 0.5832, 0.2315], ["C", "4e", 0.0543, 0.6077, 0.5417], ["C", "4e", 0.114, 0.2272, 0.0648], ["C", "4e", 0.1671, 0.1374, 0.0221], ["C", "4e", 0.3093, 0.0732, 0.725], ["C", "4e", 0.347, 0.1225, 0.3913], ["H", "4e", 0.0419, 0.2272, 0.5083], ["H", "4e", 0.1255, 0.1092, 0.7324], ["H", "4e", 0.2071, 0.089, 0.0798], ["H", "4e", 0.2967, 0.253, 0.1], ["H", "4e", 0.3441, 0.1397, 0.9803], ["H", "4e", 0.3415, 0.0607, 0.6484], ["H", "4e", 0.4765, 0.1098, 0.7578], ["N", "4e", 0.2327, 0.5868, 0.593], ["S", "4e", 0.131, 0.0363, 0.3661], ["S", "4e", 0.1422, 0.7276, 0.348], ["S", "4e", 0.2798, 0.2105, 0.3163], ["S", "4e", 0.3107, 0.527, 0.2934], ["S", "4e", 0.4149, 0.6213, 0.0207]], "relaxed_in": "r²SCAN+rVV10", "starting_structure": "a measured one from the Crystallography Open Database"}, "values": {"sites": {"C1": {"Vzz_1e21_V_per_m2": 1.97, "asymmetry": 0.52}, "C2": {"Vzz_1e21_V_per_m2": -1.72, "asymmetry": 0.2}, "C3": {"Vzz_1e21_V_per_m2": -3.98, "asymmetry": 0.02}, "C4": {"Vzz_1e21_V_per_m2": 2.62, "asymmetry": 0.64}, "C5": {"Vzz_1e21_V_per_m2": 2.02, "asymmetry": 0.54}, "C6": {"Vzz_1e21_V_per_m2": 3.02, "asymmetry": 0.08}, "C7": {"Vzz_1e21_V_per_m2": -1.8, "asymmetry": 0.45}, "H1": {"Vzz_1e21_V_per_m2": 2.69, "asymmetry": 0.04, "isotope": "2H", "quadrupole_coupling_size_MHz": 0.186, "highest_NQR_line_MHz": 0.142}, "H2": {"Vzz_1e21_V_per_m2": 2.72, "asymmetry": 0.03, "isotope": "2H", "quadrupole_coupling_size_MHz": 0.188, "highest_NQR_line_MHz": 0.143}, "H3": {"Vzz_1e21_V_per_m2": 2.63, "asymmetry": 0.03, "isotope": "2H", "quadrupole_coupling_size_MHz": 0.182, "highest_NQR_line_MHz": 0.138}, "H4": {"Vzz_1e21_V_per_m2": 2.73, "asymmetry": 0.04, "isotope": "2H", "quadrupole_coupling_size_MHz": 0.189, "highest_NQR_line_MHz": 0.143}, "H5": {"Vzz_1e21_V_per_m2": 2.61, "asymmetry": 0.04, "isotope": "2H", "quadrupole_coupling_size_MHz": 0.18, "highest_NQR_line_MHz": 0.137}, "H6": {"Vzz_1e21_V_per_m2": 2.68, "asymmetry": 0.03, "isotope": "2H", "quadrupole_coupling_size_MHz": 0.185, "highest_NQR_line_MHz": 0.14}, "H7": {"Vzz_1e21_V_per_m2": 2.75, "asymmetry": 0.04, "isotope": "2H", "quadrupole_coupling_size_MHz": 0.19, "highest_NQR_line_MHz": 0.144}, "N": {"Vzz_1e21_V_per_m2": -7.86, "asymmetry": 0.05, "Vzz_axis": "towards a neighbouring C", "isotope": "14N", "quadrupole_coupling_size_MHz": 3.88, "highest_NQR_line_MHz": 2.96}, "S1": {"Vzz_1e21_V_per_m2": 18.5, "asymmetry": 0.69, "isotope": "33S", "quadrupole_coupling_size_MHz": 31.1, "highest_NQR_line_MHz": 16.7}, "S2": {"Vzz_1e21_V_per_m2": -26.5, "asymmetry": 0.65, "isotope": "33S", "quadrupole_coupling_size_MHz": 44.4, "highest_NQR_line_MHz": 23.7}, "S3": {"Vzz_1e21_V_per_m2": 17.8, "asymmetry": 0.66, "isotope": "33S", "quadrupole_coupling_size_MHz": 30.0, "highest_NQR_line_MHz": 16.0}, "S4": {"Vzz_1e21_V_per_m2": -24.0, "asymmetry": 0.77, "isotope": "33S", "quadrupole_coupling_size_MHz": 40.3, "highest_NQR_line_MHz": 22.1}, "S5": {"Vzz_1e21_V_per_m2": 18.5, "asymmetry": 1.0, "isotope": "33S", "quadrupole_coupling_size_MHz": 31.1, "highest_NQR_line_MHz": 17.9}}}, "ground_state": {"method": "r²SCAN+rVV10", "program": "dft", "energy_above_hull_meV_per_atom": 241, "magnetic_order": "none"}, "notes_on_the_results": {"notes": ["Among the atoms of N, Vzz lies along 2 different directions.", "By Löwdin's projections, N's p orbital along the axis of Vzz holds 1.50 electrons, and the two across it 1.13 each on average. These counts move charge from anions to cations, so they compare only between sites with like neighbours, and to about 0.03 electron. In our tests such counts followed large changes of a gradient, but not always those of about 10%.", "Where the asymmetry is near 1, Vzz's sign and axis say little."]}, "run_times": {"this_property": ["r²SCAN+rVV10 single point with electric field gradients (80 atoms, 40 k-points): 35 s on 16 vCPUs (Intel Xeon).", "r²SCAN+rVV10 single point (80 atoms, 40 k-points): 97 s on 16 vCPUs (Intel Xeon).", "Together these used 35 vCPU-minutes."]}}